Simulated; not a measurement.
{"formula": "TaW", "space_group": "P2_1/m", "property": "Bader charges", "method": {"name": "r²SCAN, with Bader's analysis of the density", "program": "our DFT code", "known_error": "In our tests on over 100 crystals, our DFT code's and VASP's mean charges of an element differed by 0.01 e in the median, and by about 0.3 e at most, in perchlorates, where our DFT code's match a calculation with all the electrons."}, "notes": ["A Bader charge is not an oxidation state: in a salt it's usually smaller, and in an alloy it also counts how the atoms share the space.", "Our own script averages the atoms' charges, and gives any maximum of the density on a bond between two like atoms of a non-metal or metalloid to those atoms.", "Electrons between the atoms, as in an electride, count as an atom's unless the density has a maximum there.", "The values leave out spin–orbit coupling."], "values": {"mean_charges_e": {"Ta": 0.47, "W": -0.47}, "mean_basin_volumes_Å3": {"Ta": 15.4, "W": 18.2}}, "structure": {"cell": {"a": 2.82, "b": 4.554, "c": 5.325, "beta": 100.76}, "sites": [["Ta", "2e", 0.1326, 0.25, 0.373], ["W", "2e", 0.6193, 0.25, 0.8777]], "relaxed_in": "r²SCAN", "starting_structure": "a calculated one from the Alexandria database"}, "ground_state": {"method": "r²SCAN", "program": "our DFT code", "energy_above_hull_meV_per_atom": 40, "magnetic_order": "none"}, "notes_on_the_results": {"notes": ["The remaining notes are on the crystal's structure and ground state.", "The crystal lies 40 meV per atom above another structure of this formula, one from OQMD in space group Imma."]}, "run_times": {"this_property": ["Our DFT code, r²SCAN single point with Bader charges (4 atoms, 3,240 k-points): 16 s on 16 vCPUs (AMD EPYC)."]}}